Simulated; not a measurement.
{"formula": "Hf2Pd9Zn", "space_group": "P4/mmm", "property": "plasma frequency and Fermi velocity", "method": {"name": "r²SCAN", "program": "The DFT code and BoltzTraP2 26.3.1", "known_error": "In our tests on 28 metals, its plasma frequencies missed the measured ones by 13% in the median and were mostly too high, most of all in the magnets Fe and FeSn, at 1.7 and 2.6 times the measured."}, "notes": ["BoltzTraP2 interpolated the bands from 1800 irreducible k-points. The sums over the Fermi surface are at 300 K, without spin–orbit coupling. The plasma frequency is Drude's, unscreened. All electrons are taken to have one mean free path λ, which isn't calculated. Correlations that make electrons heavier are left out."], "values": {"plasma_frequency_eV": 3.74, "rms_fermi_velocity_1e5_m_per_s": 4.08, "resistivity_times_mean_free_path_1e-16_ohm_m2": 17.5, "lowest_plasma_frequency_eV": 2.49, "highest_plasma_frequency_eV": 4.23, "resistivity_times_mean_free_path_along_best_axis_1e-16_ohm_m2": 14.8, "resistivity_times_mean_free_path_along_worst_axis_1e-16_ohm_m2": 27.8}, "structure": {"cell": {"a": 3.969, "c": 11.736}, "sites": [["Hf", "2g", 0, 0, 0.3256], ["Pd", "1c", 0.5, 0.5, 0], ["Pd", "2e", 0, 0.5, 0.5], ["Pd", "2h", 0.5, 0.5, 0.3328], ["Pd", "4i", 0, 0.5, 0.164], ["Zn", "1a", 0, 0, 0]], "relaxed_in": "r²SCAN", "starting_structure": "a calculated one from the Alexandria database"}, "ground_state": {"method": "r²SCAN", "program": "dft", "energy_above_hull_meV_per_atom": 5, "magnetic_order": "none"}, "notes_on_the_results": {"notes": ["The plasma frequency is 4.23 eV in the ab plane and 2.49 along c, with a root mean square of 3.74. On their own k-mesh, these sums have 0.50 states per eV and atom at the Fermi level.", "The resistivity times λ is 14.8 × 10⁻¹⁶ Ω m² in the ab plane and 27.8 along c, with a harmonic mean of 17.5."]}, "run_times": {"this_property": ["r²SCAN single point with band energies (12 atoms, 256 k-points, bands at 56 k-points): 32 s on 4 vCPUs (AMD EPYC).", "r²SCAN single point with band energies, 10 runs (12 atoms, 256 k-points): from 13 s (bands at 126 k-points) to 34 s (bands at 320 k-points) on 16 vCPUs (AMD EPYC), summing to 3.9 min.", "BoltzTraP2, band interpolation and Boltzmann transport, 5 runs (12 atoms, 7 bands): from 5 s (56 irreducible k-points) to 25 s (1,800 irreducible k-points) on 4 vCPUs (Intel Xeon), summing to 52 s.", "Together these used 67 vCPU-minutes."]}}